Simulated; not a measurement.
{"material": "amorphous Ge₁₈Sb₁₇Se₆₅", "nominal_atomic_percent": {"Ge": 18.0, "Sb": 17.0, "Se": 65.0}, "how_its_cells_were_made": "A learned potential (a NEP) cooled 6 melts of about 100 atoms (starting temperature 1200 K) at 0.7 K/ps, under 0.3 GPa, and another, PET-MAD, annealed them. VASP, in r²SCAN+rVV10 without spin, then relaxed each glass's atoms and volume at 0 K. The melts were cooled under a load, which was chosen to bring six trial glasses near their measured densities. So fast a quench leaves more disorder than a real glass has, and the composition may really crystallise or unmix.", "cell": "Number 3 of 6. One cell's values scatter about the glass's.", "atoms_in_the_cell": {"Ge": 18, "Sb": 16, "Se": 64}, "structure": {"method": "A learned potential's quench, last relaxed in r²SCAN+rVV10 by our DFT code.", "cubic_cell_side_angstrom": 14.543, "positions_angstrom": {"Ge": [[0.45, 11.74, 3.67], [5.15, 6.42, 11.49], [2.01, 4.39, 12.05], [4.12, 2.2, 2.97], [1.29, 2.11, 9.28], [13.52, 5.4, 13.93], [12.0, 11.51, 3.19], [2.5, 0.64, 12.41], [6.14, 14.53, 11.85], [9.01, 5.43, 3.33], [8.54, 6.14, 10.29], [12.15, 1.66, 8.72], [8.38, 8.49, 7.53], [8.24, 8.68, 4.41], [2.11, 5.41, 4.06], [8.44, 14.2, 14.52], [5.22, 10.2, 8.61], [10.11, 3.48, 6.47]], "Sb": [[8.47, 11.36, 12.83], [7.21, 2.45, 4.16], [2.09, 9.64, 9.78], [10.02, 14.31, 10.38], [8.77, 12.68, 3.3], [6.51, 7.56, 14.32], [13.37, 9.23, 0.7], [7.29, 13.07, 7.26], [2.82, 9.0, 4.57], [10.25, 5.69, 13.12], [1.74, 5.22, 7.43], [13.96, 12.26, 8.75], [13.67, 9.26, 11.57], [0.58, 2.27, 0.63], [12.14, 3.83, 3.5], [0.98, 1.1, 4.36]], "Se": [[10.28, 13.18, 13.36], [7.61, 1.38, 13.12], [10.72, 0.02, 7.82], [5.73, 5.22, 13.44], [11.72, 10.87, 8.65], [5.3, 8.67, 12.3], [6.33, 5.83, 9.52], [12.69, 6.65, 1.18], [14.26, 1.54, 7.61], [9.92, 6.97, 8.53], [0.54, 0.14, 13.63], [9.57, 9.88, 5.99], [6.67, 10.12, 3.28], [9.27, 4.14, 11.29], [10.45, 10.6, 1.78], [4.82, 2.3, 5.21], [6.74, 5.05, 3.47], [4.32, 8.49, 0.92], [7.44, 9.65, 9.38], [3.11, 4.29, 2.25], [0.8, 9.02, 13.52], [9.46, 7.64, 2.64], [2.59, 0.42, 2.46], [1.32, 5.52, 14.02], [2.13, 0.08, 10.13], [12.54, 6.13, 11.9], [5.26, 14.35, 8.31], [10.92, 12.94, 4.72], [3.64, 5.97, 5.79], [13.46, 10.11, 4.5], [2.95, 6.06, 10.65], [10.93, 11.82, 10.64], [4.27, 13.8, 13.17], [0.34, 4.48, 5.33], [1.41, 7.46, 3.06], [7.89, 3.11, 6.9], [3.98, 11.35, 10.28], [3.53, 2.74, 12.84], [2.54, 10.98, 2.91], [7.03, 7.31, 5.96], [12.83, 3.15, 14.17], [10.03, 3.85, 1.91], [0.17, 11.67, 11.18], [3.89, 8.32, 8.26], [7.07, 14.02, 4.87], [5.43, 11.38, 6.58], [5.95, 1.82, 1.66], [13.73, 12.5, 1.82], [11.8, 9.83, 13.3], [5.09, 8.3, 3.14], [8.91, 7.67, 12.09], [9.34, 0.35, 2.02], [6.99, 12.35, 0.24], [12.24, 1.06, 11.0], [10.52, 5.53, 5.24], [13.55, 1.4, 2.58], [11.26, 1.93, 5.05], [0.97, 10.5, 7.61], [7.14, 12.57, 10.94], [11.45, 3.91, 8.38], [6.0, 1.36, 9.9], [0.17, 3.57, 10.8], [3.03, 3.06, 8.02], [0.46, 13.36, 5.41]]}}, "density": {"method": "The volume that VASP's r²SCAN+rVV10 gave after the learned potential's quench.", "known_error": "It was about 4% under the measured density in 32 chalcogenide glasses and films.", "g_per_cm3": 4.49}, "thermal_conductivity": {"method": "Calculated by the harmonic theory of Allen and Feldman, in r²SCAN+rVV10 without spin, by our plane-wave PAW DFT code. That relaxed the cell's atoms again at its volume, to 0.003 eV/Å, and found its force constants by perturbation theory, at 300 eV and Γ. They were interpolated to 4×4×4 wavevectors, with the long-ranged forces of the Born charges. A mode's diffusivity sums its couplings to the others by the heat flux, and we gave that sum's delta function a Gaussian's standard deviation of 0.38 meV, which is four spacings of the lower half of the modes. The modes have Bose–Einstein statistics, and the structure is frozen at every temperature. Anharmonicity, the long free paths of sound waves, any electrons' heat and a film's interfaces are left out.", "known_error": "It usually reads low, and it failed its check on changes. For about 35 chalcogenide glasses and films at room temperature, it gave a median of about 0.75 of the measured value, and 0.6 to 1.15 for eight in ten. Most bulk selenides read about 0.7, as did Ge₂Sb₂Te₅, the best-measured film, while one laboratory's films and two Te-rich glasses mostly read high. It followed the changes among bulk Ge–Ga–Se glasses, but among like tellurides it did worse than assuming none. Other temperatures are unchecked, and many such glasses soften or crystallise below 600 K.", "at_300_k_w_per_m_k": 0.143, "along_x_y_and_z_at_300_k_w_per_m_k": [0.15, 0.134, 0.144], "by_temperature_w_per_m_k": {"100 K": 0.129, "150 K": 0.137, "200 K": 0.14, "250 K": 0.142, "300 K": 0.143, "400 K": 0.144, "500 K": 0.144, "600 K": 0.144}}, "dielectric_response": {"method": "Perturbation theory in r²SCAN+rVV10 by our DFT code, on one shifted k-point, with the ions' part from the harmonic modes at Γ. One soft mode can dominate that part in a cell.", "known_error": "These weren't checked against measurements, and defect levels in a quenched cell's gap can inflate them. In 99 chalcogenide cells the electronic constant was a median 6% above that of a method in VASP, and the static one 9%.", "electronic_dielectric_constant": 7.17, "static_dielectric_constant": 12.4, "mean_born_charges_e": {"Ge": 2.46, "Sb": 2.71, "Se": -1.37}}, "run_times": ["r²SCAN+rVV10 relaxation, perturbation theory with a field and Allen–Feldman sums in our DFT code (98 atoms): 1,247 s on 16 vCPUs (AMD EPYC)."]}